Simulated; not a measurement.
{"formula": "K3AgCd2F9", "space_group": "P-3m1", "property": "electric field gradients and quadrupole couplings", "method": {"name": "r²SCAN", "program": "dft", "known_error": "In our tests on 74 crystals, none a known magnet or with a U, 83 quadrupole couplings lay typically 10% from the measured ones, but small ones can be far off, and in four salts with nearly degenerate d orbitals Fe's Mössbauer splittings were mostly 1.6 to 3 times too large."}, "notes": ["The gradients are for atoms at rest. Vzz is the tensor's principal value of largest size. A coupling is the size of eQVzz/h, for the isotope's tabulated quadrupole moment Q (Stone, IAEA, INDC(NDS)-0833, 2021). A site's number counts its element's sites in the structure's order.", "The gradients are those of the magnetic state, whose order, uneven filling of the orbitals or slight distortion can give a site a gradient or an asymmetry that the structure's symmetry forbids. Where it makes a site's atoms differ, the largest is given. An NQR line leaves out the hyperfine field of that order, which would split it.", "The remaining notes are on the crystal's structure and ground state.", "Without a U, r²SCAN can turn an insulating oxide or halide with moments into a metal.", "r²SCAN can give a metal moments that are too large, or that the real one lacks, and can choose the wrong order."], "caution": "Some of these results are doubtful; see the notes after them.", "values": {"sites": {"K1": {"Vzz_1e21_V_per_m2": 0.05, "asymmetry": 0.0, "Vzz_axis": "along c", "isotope": "39K", "quadrupole_coupling_size_MHz": 0.07, "highest_NQR_line_MHz": 0.035}, "K2": {"Vzz_1e21_V_per_m2": -0.02}, "Ag": {"Vzz_1e21_V_per_m2": 0.31, "asymmetry": 0.0}, "Cd": {"Vzz_1e21_V_per_m2": -0.78, "asymmetry": 0.0}, "F1": {"Vzz_1e21_V_per_m2": 7.86, "asymmetry": 0.03}, "F2": {"Vzz_1e21_V_per_m2": 10.3, "asymmetry": 0.01}}}, "structure": {"cell": {"a": 6.175, "c": 7.588}, "sites": [["K", "1a", 0, 0, 0], ["K", "2d", "1/3", "2/3", 0.3474], ["Ag", "1b", 0, 0, 0.5], ["Cd", "2d", "1/3", "2/3", 0.8342], ["F", "3e", 0.5, 0, 0], ["F", "6i", 0.1685, 0.8315, 0.6641]], "relaxed_in": "r²SCAN", "starting_structure": "a calculated one from the Alexandria database"}, "ground_state": {"method": "r²SCAN", "program": "dft", "energy_above_hull_meV_per_atom": 47, "magnetic_order": "ferromagnetic", "kind_of_order_is_decided_in_this_method": false}, "notes_on_the_results": {"notes": ["At Ag, Cd, F1 and F2, a coarser mesh of k-points may change the gradient by up to a quarter, or by 0.04 × 10²¹ V/m² where it is small.", "At K2 the asymmetry comes out as 0.00, with Vzz along c, and 39K's coupling and highest NQR line as 0.029 and 0.015 MHz. Only Vzz is given as a value, and it shows only that the gradient is near zero, since in a metal so small a one may be mostly the k-mesh's noise.", "The remaining notes are on the crystal's structure and ground state.", "The magnetic order is undecided, since the lowest states are too close to rank with confidence.", "The Ag ions lie on a symmetry axis and, by a rough count from the net moment, may have their d level partly filled. Uniform strains that split it led to no clearly lower state, but no run started from a Jahn–Teller distortion that alternates from ion to ion. So r²SCAN could have missed a gap that needs such a distortion, or an order of the orbitals or charges.", "The ground state's Fermi level lies about 0.2 eV below a gap of about 2.6 eV, with 1 hole between them for every 15 atoms."]}, "run_times": {"this_property": ["r²SCAN single point with electric field gradients, 2 runs (15 atoms, spin-polarised): 19 s (448 k-points) and 53 s (972 k-points) on 16 vCPUs (Intel Xeon)."]}}